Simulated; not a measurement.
{"formula": "AgZn2InS4", "space_group": "I-42m", "property": "point defect", "of": {"defect": "F on S's site"}, "method": {"name": "r²SCAN supercell at one k-point, searched from several starting structures in PBEsol, corrected for its size, and set against HSE06's band edges", "program": "VASP 6.6.1, with our DFT code for the band edges and the permittivity, and pydefect 0.10.1 for the correction"}, "notes": ["Charges from +1 to −1 were calculated, in a supercell of 48 atoms whose images lie 10.5 Å apart. There, at one mean-value k-point, away from Γ, VASP relaxed ten defect structures with PBEsol, and then, with r²SCAN, the best at each charge that the defect held. A relaxation stops, often at its first step in the second functional, once it is predicted to gain under 4 meV more in the first or 8 meV in the second, and that gain is counted. One that runs out of steps may have up to 50 meV left. The size correction (after Kumagai and Oba) uses a static permittivity of 9.1 to 9.3 by axis.", "F₂ is taken as no richer than at 1000 K and 1 bar, and all else is at 0 K.", "Only the nearest neighbours are listed, so longer bonds may be left out.", "The remaining notes are on the crystal's structure and ground state.", "r²SCAN puts Cu's and Ag's filled d levels too high, so such a compound's gap is typically 0.6 to 1.1 eV too narrow, and can close."], "structure": {"cell": {"a": 5.588, "c": 11.236}, "sites": [["Ag", "2a", 0, 0, 0], ["Zn", "4d", 0, 0.5, 0.25], ["In", "2b", 0, 0, 0.5], ["S", "8i", 0.2455, 0.2455, 0.3637]], "relaxed_in": "r²SCAN", "starting_structure": "a calculated one, made by putting other elements into a structure from the Materials Project or the Crystallography Open Database and relaxing it with the learned potential PET-OMat"}, "values": {"host_band_gap_eV": 2.18, "stable_charges": [1, -1], "transition_levels": [{"charges": "+1/-1", "above_valence_band_eV": 1.6, "below_conduction_band_eV": 0.57}], "formation_energy_with_fermi_level_at_valence_band_top_eV": {"+1": 0.07, "-1": 3.28}, "formation_energy_with_fermi_level_in_mid_gap_eV": 1.16, "growth_for_these_energies": {"favours_the_defect": "most", "chemical_potentials_from_elements_at_0_K_eV": {"F": -3.43, "S": -0.69}, "in_equilibrium_with": ["the phases into which the crystal would decompose, in its place", "elemental Ag", "solid AgInS₂ from the Materials Project", "solid InF₃ from the Materials Project", "solid AgIn₅S₈ from the Materials Project"]}}, "ground_state": {"method": "r²SCAN", "program": "our DFT code", "energy_above_hull_meV_per_atom": 18, "magnetic_order": "none"}, "notes_on_the_results": {"notes": ["Aligned by the mean electrostatic potential, HSE06's valence-band top lies 0.46 eV below r²SCAN's, and its conduction-band bottom 0.19 eV above r²SCAN's, whose gap is 1.52 eV with the supercell's settings. Unless it is said below, a deep level stays put while those edges move, so its depth changes by that edge's shift.", "The level (+1/−1) takes more than one electron at once (negative U), and there the charge 0 lies 0.13 eV higher with its electron self-trapped (and its self-interaction taken out).", "At a charge of +1, it has 1 Zn at 2.06 Å and 1 In at 2.14 Å, where S had 2 Zn at 2.35 Å, 1 In at 2.47 Å and 1 Ag at 2.53 Å (of which 1 Ag is now 3.18 Å away and 1 Zn is now 3.59 Å away), and lies 0.7 Å off the site. At a charge of −1, it has 2 Zn at 2.02 Å, where S had 2 Zn at 2.35 Å, 1 In at 2.47 Å and 1 Ag at 2.53 Å (of which 1 Ag is now 3.03 Å away and 1 In is now 2.84 Å away), and lies 1.1 Å off the site, and one In atom has moved 0.7 Å towards the defect's site.", "These energies put the crystal 18 meV per atom above its competing phases of other formulas, which is within the functional's error, so it is taken as level with them, which narrows the chemical potentials' range or fixes them.", "The following capture's numbers are only for information, and aren't settled, since one of its two states is never stable. At a charge of 0 the defect can capture a hole from the valence-band top, which frees 1.74 eV. The atoms then move, by 13.2 amu^½ Å in mass-weighted distance, and give 1.16 eV to phonons, so the emission peaks at 0.58 eV. Of that relaxation, 0.11 eV is the correction for the cell's size, mostly for the ions' polarisation beyond it. The motion and its forces are only those within the cell. By the forces that set off that motion, the phonons' mean energy is 16 meV, and so the Huang–Rhys factor is 71. That makes the band 0.32 eV wide at half its height in the cold, and 0.59 eV at 300 K. The two states' parabolas cross 0.07 eV up, which is the classical barrier to capture without light. Any error in HSE06's gap passes into these energies. This capture is at the level (+1/0), 1.74 eV above the valence-band top and 0.44 eV below the conduction-band bottom. That isn't among the levels above, since the state at a charge of 0 misses being stable by 0.13 eV where it comes nearest. In that state the electron traps itself. 29% of its orbital is on one In, with 15% on one Ag, 15% in all on two S and 7% on one F nearby. The In's bond to F, of 2.14 Å, lengthens by 0.35 Å, and its 3 bonds to S, of 2.44 to 2.47 Å, lengthen by between 0.10 and 0.14 Å. The In moves 0.42 Å relative to those neighbours. Of the atoms that hold it, one Ag and one In close from 4.31 to 2.91 Å.", "With the Fermi level at the valence-band top, the formation energy is 1.81 eV at a charge of 0. By these runs that charge is never stable."], "on_the_method": {"known_error": "Twenty donors' levels were 0.15 eV from measured ones on average, but the seven deeper than 0.1 eV were 0.4 off and the worst 1.4; formation energies were 0.5 eV off for Schottky and Frenkel pairs, nearly all in halides, and a like calculation of neutral oxygen vacancies was 0.8 eV off."}}, "run_times": {"this_property": ["Our DFT code, r²SCAN single point (8 atoms, 75 k-points): 9 s on 4 vCPUs (AMD EPYC).", "Our DFT code, HSE06 single point (8 atoms, 75 k-points): 25 s on 16 vCPUs (AMD EPYC).", "Our DFT code, r²SCAN single point with band energies (8 atoms, 147 k-points, bands at 4 k-points): 10 s on 4 vCPUs (AMD EPYC).", "Our DFT code, r²SCAN DFPT Γ-point phonons, permittivity and Born charges with their ground state (8 atoms, 5×5×5 k-mesh, 7×7×7 k-mesh for the density and further k-points of its own for the field's response): 28 s on 16 vCPUs (AMD EPYC).", "pydefect, finite-size charge corrections, 17 runs: 2 to 4 s each on 4 vCPUs, summing to 48 s.", "Its runs, timed or not, include those on the perfect crystal, and any on an element, but not those behind its hull of competing phases."]}}